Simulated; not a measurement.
{"formula": "RbK2VBr6", "space_group": "R3", "property": "magnetic ordering temperature, exchange couplings and magnons", "method": {"name": "r²SCAN+U+rVV10 (U = 1 eV on V) fit to collinear orders' energies, with a classical Monte Carlo", "program": "The DFT code and UppASD 6.0.2", "known_error": "On oxides and fluorides with a U it was mostly too low, and came within a quarter of the measured ordering temperature for 7 of 9 in our first test but only 1 of 11 in a second, where it gave 0.1 to 2 times the measured one, and it was far too high for a ferromagnetic iodide."}, "notes": ["These values belong to the calculated collinear order, which may well not be the real one, and another order would have others.", "The couplings are from the energies of collinear orders, with the relaxed crystal held. 10 runs were made, in cells of up to 40 atoms. The k-meshes have 12 to 18 points.", "The Curie–Weiss temperature is much rougher than an ordering temperature, and can have the wrong sign where couplings compete.", "A coupling's neighbours are the number of such pairs that an atom of its first site has, on average.", "With the same couplings, quantum spins S would have mean-field and Curie–Weiss temperatures (S + 1)/S times as large as these classical ones.", "With a U the couplings and magnons may still be too strong. Classical spins order too low, which can hide that in the temperature.", "The remaining notes are on the crystal's structure and ground state.", "In our tests on five chlorides and bromides, the gap in r²SCAN with a U was up to 1.5 eV too narrow.", "r²SCAN+U+rVV10 can choose the wrong magnetic order, or give one to a crystal that really has none."], "caution": "The crystal's structure or ground state is in some doubt; see the notes after the results.", "values": {"curie_temperature_K": 1.3, "mean_field_temperature_K": 1.7, "curie_weiss_temperature_K": 1.7, "model_keeps_the_order": true, "magnon_bandwidth_meV": 0.84, "spin_wave_stiffness_meV_Å2": 3.9, "exchange_stiffness_pJ_per_m": 0.01, "mean_spins_with_what_they_induce_μB": {"V": 2.0}, "chief_couplings": [{"pair": "V–V", "distance_Å": 7.84, "neighbours": 6, "J_meV": 0.07}, {"pair": "V–V", "distance_Å": 7.96, "neighbours": 6, "J_meV": 0.0}]}, "structure": {"cell": {"a": 7.964, "c": 19.042}, "sites": [["Rb", "3a", 0, 0, 0], ["K", "3a", 0, 0, 0.2175], ["K", "3a", 0, 0, 0.7252], ["V", "3a", 0, 0, 0.5063], ["Br", "9b", 0.0291, 0.7556, 0.5854], ["Br", "9b", 0.0879, 0.3807, 0.0987]], "relaxed_in": "r²SCAN+U+rVV10 (U = 1 eV on V)", "starting_structure": "a calculated one from the Alexandria database"}, "ground_state": {"method": "r²SCAN+U+rVV10", "program": "dft", "energy_above_hull_meV_per_atom": 60, "magnetic_order": "ferromagnetic", "kind_of_order_is_decided_in_this_method": false}, "notes_on_the_results": {"notes": ["They are fitted to E = −Σ J e·e over pairs of unit vectors, so a positive J favours parallel spins. There are 2 couplings, out to 8.0 Å, which take in those of longer bonds. The fit misses the energies by 0.01 meV per spin, where those energies span 0.43 meV per spin.", "All of one atom's couplings add up to: V +0.44 meV.", "In the model this order is stable against every small turn, so no spiral, canting or other order lies lower.", "The magnons are from linear spin-wave theory without anisotropy. Their stiffness is the geometric mean of three principal values that run from 2.6 to 8.4 meV Å².", "The remaining notes are on the crystal's structure and ground state.", "The magnetic order is undecided, since the lowest states are too close to rank with confidence. The spins lie 7.8 Å or more apart and hardly couple, so they would be paramagnetic at all but the lowest temperatures.", "The gap depends on the order: in r²SCAN+U+rVV10 and on the same k-points, another state, with opposed spins and no net moment, has a gap that is 0.05 eV wider."]}, "run_times": {"this_property": ["r²SCAN+U+rVV10 single point, 10 runs (spin-polarised): from 9 s (20 atoms, 16 k-points) to 65 s (40 atoms, 12 k-points) on 16 vCPUs (Intel Xeon), summing to 5.3 min.", "UppASD, classical Heisenberg Monte Carlo temperature scan with the model's ground state and spin waves (1 spin and 6 couplings per cell, supercells of some thousands of spins): 20 s on 16 vCPUs (AMD EPYC).", "Together these used 90 vCPU-minutes."]}}